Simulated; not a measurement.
{"formula": "Sc2O3", "space_group": "Ia-3", "property": "the elastic constants, and the bulk, shear and Young's moduli", "method": {"name": "small strains, starting from the crystal as relaxed in revTPSS", "program": "VASP 6.6.1", "run_in": "revTPSS", "as_run": ["VASP strained the relaxed crystal, in revTPSS."], "in_general": "The cell is strained slightly along each independent direction, its atoms are relaxed, and the elastic constants are read from the stresses, in the ground state's own method and magnetic order. The moduli are Hill's means for a dense polycrystal at 0 K. They say how a perfect crystal gives at first, and nothing of when it yields or breaks. Our DFT code, VASP or ABINIT gives the forces and stresses, and our own scripts fit the constants to them. Outside our DFT code they also relax the atoms, and they correct VASP's stress for its cutoff."}, "notes": ["VASP strained the relaxed crystal, in revTPSS."], "values": {"bulk_modulus_in_GPa": 174, "shear_modulus_in_GPa": 82, "Young's_modulus_in_GPa": 212}, "structure": {"cell": {"a": 9.86}, "sites": [["Sc", "8a", 0, 0, 0], ["Sc", "24d", 0.2864, 0, 0.25], ["O", "48e", 0.0954, 0.1414, 0.6312]], "relaxed_in": "revTPSS", "starting_structure": "a measured one from the Crystallography Open Database"}, "notes_on_the_results": {"notes": ["Elastic constants in GPa (atoms relaxed under strains of about 1%): C₁₁ = 272, C₁₂ = 125, C₄₄ = 87.5.", "A polycrystal, by Hill's mean: bulk modulus 174 GPa, shear modulus 81.7 GPa, Young's modulus 212 GPa, Poisson's ratio 0.30."]}, "run_times": {"this_calculation": ["The learned potential PET-OMat, finite-difference Hessian to precondition DFT's relaxation, 3 runs (40 atoms): 12 to 16 s each on 4 vCPUs (AMD EPYC), summing to 43 s.", "VASP, revTPSS relaxation in a fixed cell for the elastic constants, 2 runs (40 atoms, 4×4×4 k-mesh): 26 min (6 steps) and 33 min (4 steps) on 32 vCPUs.", "VASP, revTPSS relaxation in a fixed cell for the elastic constants (40 atoms, 4×4×4 k-mesh, 4 steps): 20 min on 16 vCPUs (AMD EPYC).", "Together these used 37 vCPU-hours."]}}